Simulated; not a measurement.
{"fragment": "Mo(CO)6", "formula": "MoC6O6", "face": "tetragonal MoSi₂(110)", "about": "Part of a network of reactions for the thermal atomic layer deposition of MoSi2 on itself. The slab was cut from the crystal at rev-vdW-DF2's lattice (a = 3.215, c = 7.867 Å), and is 6.8 Å thick, with its lowest 50% of atoms held and Mo and Si outermost. In rev-vdW-DF2 its surface energy is 8% above that of the lowest face that was tried, (112), at chemical potentials midway between those of the film's equilibria with its two neighbouring solids. In rev-vdW-DF2's tests of this slab with Cl, CO and an adatom, a finer k-mesh than the energies' moved an energy of adsorption by up to 0.005 eV (0.2%), a wider cell (where the site was the same) by 0.007 eV (0.3%), and more held layers by 0.04 eV (2.1%), where the percentages are of those energies' mean size. The film is taken to be this form of the crystal, though it may grow in another, or be amorphous.", "method": "Plane-wave PAW DFT. rev-vdW-DF2 made the structures and vibrations, from starts that learned potentials proposed, and r²SCAN+rVV10, optB88-vdW and RPBE are single points on those structures. optB88-vdW is close kin to rev-vdW-DF2, so their agreement shows little, and RPBE has no dispersion, so it binds large fragments too weakly. A star marks what is adsorbed. Each fragment is alone in its cell on a clean face, where a film that grows is crowded and rough. Energies are electronic, with no zero-point energy unless they say so. The slab is Mo36Si72, with its lowest 54 atoms held, in a cell of 1.61 nm² by 27.5 Å, with a dipole correction. Its k-mesh is 2×2 shifted for structures and 3×3 shifted for energies, which are extrapolated from a Gaussian smearing of 0.2 eV. Each energy had a search for lower electronic states. rev-vdW-DF2's also tested for a magnet, and the other methods have spin only where it found one. Free molecules and solids were relaxed in rev-vdW-DF2 too, in cells and meshes of their own, and each method has one cutoff for them and the slab. Atoms count as bonded within 1.22 times the sum of their covalent radii plus 0.1 Å, and hollows of different stacking aren't told apart. Wavenumbers are with the slab held still, so by the reduced mass the stretch of a bond to one of its atoms is too low, by up to about half where that atom is much the lighter.", "search": "The learned potential PET-MAD relaxed 112 starts, which were made by bringing the free molecule down onto the face, so a form that lies behind a barrier isn't among them. It then tried 96 changes to the lowest. Another learned potential relaxed 144 more starts. DFT relaxed 4 of the proposed structures. Its state came from none of those searches' starts, but from a second search or a saddle's descent. Its metal stayed off the slab. ", "known_errors": ["Against 9 binding energies of H, O and small molecules on Ru, Rh and Ir, derived from measurements, the mean absolute error was 0.33 eV (29% of the mean size) in rev-vdW-DF2, 0.49 (43%) in r²SCAN+rVV10, 0.33 (29%) in optB88-vdW and 0.29 (25%) in RPBE. In rev-vdW-DF2, all of them were too strong. RPBE's error is mostly that of NH₃ and two alkanes, which it binds too weakly or not at all. In rev-vdW-DF2, 7 differences between them of over 0.2 eV (0.61 on average) were 25% off, and 100% had the right sign. So rev-vdW-DF2 missed our pass mark (0.2 eV and 25%, with differences under 50% off and 85% right in sign). Trends between faces are barely tested. No measured case had a halogen, a precursor or a large ligand, or was on Mo or a compound.", "In all 26 whole reactions that were checked against tabulated enthalpies (of metal halides, carbonyls and RuO₄), all four methods put the way from the gaseous precursor to the film too far uphill, by a mean 1.6 to 1.9 eV a molecule (47% to 57% of the mean size). Their spread doesn't show this error, and how it's shared among the steps is unknown.", "A random 75 early fragments were searched again, about three times as hard and from another seed. In rev-vdW-DF2 that found a state over 0.1 eV lower (3% of a mean formation energy) in 6 of them, by at most 0.8 eV. The larger ones among them had had about 50 to 65 starts on PET-MAD, where later ones have 112."], "adsorption_energy_eV": {"reaction": "Mo(CO)6(g) → Mo(CO)6*", "rev-vdW-DF2": -1.15, "r²SCAN+rVV10": -1.25, "optB88-vdW": -1.17, "RPBE": 0.68, "range": "1.93 eV, 182% of their mean size (0.10 eV without RPBE)", "signs": "differ, but only by RPBE's"}, "formation_energy_eV": {"reaction": "Mo(solid) + 6 CH4(g) + 6 H2O(g) → Mo(CO)6* + 18 H2(g)", "rev-vdW-DF2": 10.28, "r²SCAN+rVV10": 11.91, "optB88-vdW": 9.56, "RPBE": 12.44, "range": "2.88 eV, 26% of their mean size (2.35 eV without RPBE)", "signs": "agree"}, "desorption": {"about": "Whole, by detailed balance with an ideal gas, assuming that every collision sticks with no barrier, on 15 sites a nm². It may react sooner. The adsorbate's atoms vibrate harmonically on a rigid slab, with imaginary modes and those under 50 cm⁻¹ raised to that, which understates the entropy of what is loosely bound.", "°C": [200, 300, 400], "rev-vdW-DF2_zero_point_change_on_adsorbing_eV": -0.04, "free_energy_of_adsorption_at_10_Pa_eV": {"rev-vdW-DF2": [0.19, 0.47, 0.75], "r²SCAN+rVV10": [0.09, 0.37, 0.65], "optB88-vdW": [0.17, 0.46, 0.73]}, "log10_rate_constant_per_s": {"rev-vdW-DF2": [5.7, 7.8, 9.2], "r²SCAN+rVV10": [4.7, 6.9, 8.5], "optB88-vdW": [5.6, 7.7, 9.1], "range": [1.0, 0.9, 0.7]}, "unbound_at_this_structure_or_too_weakly_bound_for_a_rate_in": ["RPBE"]}, "in_rev-vdW-DF2": {"bonded": "C to 1 Mo (×3); O to 1 Mo (×3)", "bonds_to_the_slab_Å": {"C2–Mo(s)": [2.33], "O3–Mo(s)": [2.27], "C10–Mo(s)": [2.56], "O11–Mo(s)": [2.32], "C12–Mo(s)": [2.54], "O13–Mo(s)": [2.31]}, "own_bonds_Å": {"Mo1–C2": 2.12, "C2–O3": 1.21, "Mo1–C4": 2.04, "C4–O5": 1.15, "Mo1–C6": 2.05, "C6–O7": 1.15, "Mo1–C8": 2.05, "C8–O9": 1.15, "Mo1–C10": 2.07, "C10–O11": 1.2, "Mo1–C12": 2.07, "C12–O13": 1.2}, "bader_charge_e": -1.05, "bader_charges_e": {"Mo1": 1.41, "C2": 0.51, "O3": -1.14, "C4": 0.85, "O5": -1.11, "C6": 0.86, "O7": -1.11, "C8": 0.86, "O9": -1.11, "C10": 0.62, "O11": -1.17, "C12": 0.61, "O13": -1.16}, "work_function_eV": {"clean": 4.45, "with_it": 4.98}, "d_band_centre_of_the_bonded_atoms_when_clean_eV": -0.11, "largest_move_of_a_slab_atom_Å": 0.09, "wavenumbers_cm-1": "25 29 35 52 53 61 69 74 91 109 110 125 173 194 236 288 320 323 355 363 373 390 398 399 407 419 478 479 482 487 559 563 565 1609 1675 1691 1973 1980 2030", "poses_and_their_eV_above_it_on_the_structures_mesh": [["C to 1 Mo (×3); O to 1 Mo (×3)", 0.0], ["O to 1 Mo (×3)", 0.4], ["O to 1 Mo (×2)", 0.42]], "structure_Å": "Mo1 0.00 0.00 3.35; C2 -1.53 0.89 2.20; O3 -2.58 1.50 2.20; C4 1.34 -0.79 4.67; O5 2.07 -1.22 5.44; C6 -1.52 -0.80 4.48; O7 -2.36 -1.25 5.12; C8 -0.07 1.70 4.50; O9 -0.10 2.64 5.16; C10 1.62 0.82 2.37; O11 2.69 1.34 2.24; C12 0.11 -1.81 2.35; O13 0.20 -3.00 2.23; Mo(s) -2.16 1.25 -0.02; Mo(s) 2.36 1.23 -0.05; Mo(s) 0.12 -2.66 -0.05"}, "run_times": ["a search for a fragment's poses with the learned potential PET-MAD (121 atoms): 1,542 s on 16 vCPUs (AMD EPYC).", "relaxations with a learned potential, and not DFT (121 atoms): 27 s on one shared H100.", "rev-vdW-DF2 relaxation of a slab, 5 runs (108 to 121 atoms): 53 to 624 s each on 16 vCPUs (AMD EPYC, Intel Xeon).", "rev-vdW-DF2 single point on a slab, with a search for lower electronic states, 3 runs (108 to 121 atoms): 44 to 1,613 s each on 16 vCPUs (AMD EPYC, Intel Xeon).", "r²SCAN+rVV10 single point on a slab, with a search for lower electronic states, 2 runs (108 to 121 atoms): 246 to 384 s each on 16 vCPUs (AMD EPYC, Intel Xeon).", "optB88-vdW single point on a slab, with a search for lower electronic states, 2 runs (108 to 121 atoms): 67 to 124 s each on 16 vCPUs (AMD EPYC, Intel Xeon).", "RPBE single point on a slab, with a search for lower electronic states, 2 runs (108 to 121 atoms): 51 to 115 s each on 16 vCPUs (AMD EPYC, Intel Xeon).", "rev-vdW-DF2 force constants of an adsorbate by finite differences in the DFT code, 3 runs (121 atoms): 676 to 1,624 s each on 16 vCPUs (AMD EPYC, Intel Xeon)."]}